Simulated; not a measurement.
{"formula": "Sr3P14", "space_group": "P2_1/c", "property": "point defect", "of": {"defect": "Si on P's site", "site": ["P", "4e", 0.3796, 0.7079, 0.7287]}, "method": {"name": "HSE06 supercell at one k-point, with the atoms held where r²SCAN left them after a search in PBEsol, and corrected for its size", "program": "VASP 6.6.1, with our DFT code for the band gap and the permittivities, and pydefect 0.10.1 for the correction", "known_error": "Only two deep acceptors' levels were checked, which were 0.06 and 0.13 eV deeper than measured."}, "notes": ["Only the nearest neighbours are listed, so longer bonds may be left out.", "The remaining notes are on the crystal's structure and ground state.", "The gap in r²SCAN is typically 20 to 30% too narrow, by our tests."], "caution": "Some of these results are doubtful; see the notes after them.", "structure": {"cell": {"a": 6.386, "b": 12.804, "c": 11.782, "beta": 122.72}, "sites": [["Sr", "2a", 0, 0, 0], ["Sr", "4e", 0.1954, 0.1578, 0.3872], ["P", "4e", 0.0273, 0.1472, 0.6461], ["P", "4e", 0.2454, 0.2273, 0.1376], ["P", "4e", 0.2526, 0.0021, 0.684], ["P", "4e", 0.2792, 0.0822, 0.859], ["P", "4e", 0.3796, 0.7079, 0.7287], ["P", "4e", 0.3888, 0.6758, 0.5485], ["P", "4e", 0.4266, 0.5516, 0.8186]], "relaxed_in": "r²SCAN", "starting_structure": "a calculated one from the Materials Project"}, "values": {"host_band_gap_eV": 2.54, "stable_charges": [1, -1], "further_charges_may_be_stable": true, "transition_levels": [{"charges": "+1/-1", "above_valence_band_eV": 0.84, "below_conduction_band_eV": 1.7}]}, "ground_state": {"method": "r²SCAN", "program": "our DFT code", "energy_above_hull_meV_per_atom": 3, "magnetic_order": "none"}, "notes_on_the_results": {"notes": ["Charges from +1 to −1 were calculated, in a supercell of 68 atoms whose images lie 11.8 Å apart. There, at one mean-value k-point, away from Γ, VASP relaxed ten defect structures with PBEsol, and then, with r²SCAN, the best at each charge that the defect held. A relaxation stops, often at its first step in the second functional, once it is predicted to gain under 4 meV more in the first or 8 meV in the second, and that gain is counted. One that runs out of steps may have up to 50 meV left. The size correction (after Kumagai and Oba) uses a static permittivity of 12.0 to 15.0 by axis. Of three sites it is on the one that is lowest at a charge of −1, by 0.10 and 0.74 eV in PBEsol. Its other charges were started only there, and on another site its levels may differ. Of the seven sites that P has, only three were calculated.", "VASP then ran HSE06 on three of the defect's structures and on the perfect cell, with the atoms held. Those are the states that were stable in r²SCAN or might become so, and the hybrid hasn't tested any other charge. The valence-band top is the perfect cell's highest level, moved by r²SCAN's step from its k-point to the true top, and the gap of 2.5 eV is HSE06's by our DFT code.", "As the Fermi level rises through the gap, the defect's charge goes from +1 to −1. (+1/−1) lies 0.84 eV above the valence-band top and 1.70 eV below the conduction-band bottom. It takes more than one electron at once, but there the charge 0 lies 0.08 eV higher, so near that a negative U isn't shown.", "Counting from the valence-band top, the study from r²SCAN's energies, in the same gap, has (+1/−1) at 0.81 eV.", "At a charge of −1, it has 3 P at 2.29 Å, where P had 3 P at 2.20 Å. At a charge of +1, it has 3 P at 2.23 to 2.33 Å, where P had 3 P at 2.20 Å, and lies 0.6 Å off the site, and one P atom has moved 0.7 Å towards the defect's site.", "HSE06 often makes so wide a gap too narrow, by a few tenths of an eV or, in the widest, by over 2 eV, so levels may lie further from one edge or both than is given, and one just inside the true gap may be missed."]}, "run_times": {"this_property": ["Our DFT code, r²SCAN single point (34 atoms, 12 k-points): 18 s on 4 vCPUs (AMD EPYC).", "Our DFT code, HSE06 single point with band energies (34 atoms, 12 k-points, bands at 6 k-points): 5.8 min on 32 vCPUs (AMD EPYC).", "Our DFT code, r²SCAN single point with band energies (34 atoms, 45 k-points, bands at 4 k-points): 15 s on 16 vCPUs (AMD EPYC).", "Our DFT code, r²SCAN DFPT Γ-point phonons, permittivity and Born charges with their ground state (34 atoms, 24 k-points, further k-points of its own for the field's response): 5.3 min on 16 vCPUs (Intel Xeon).", "pydefect, finite-size charge corrections, 11 runs: 2 to 3 s each on 4 vCPUs (AMD EPYC), summing to 27 s.", "Its runs, timed or not, include those on the perfect crystal, and the semilocal search for the defect's structures."]}}